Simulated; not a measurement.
{"formula": "ZrFeAs", "space_group": "I4/mmm", "property": "Bader charges", "method": {"name": "r²SCAN, with Bader's analysis of the density", "program": "our DFT code", "known_error": "In our tests on over 100 crystals, our DFT code's and VASP's mean charges of an element differed by 0.01 e in the median, and by about 0.3 e at most, in perchlorates, where our DFT code's match a calculation with all the electrons."}, "notes": ["A Bader charge is not an oxidation state: in a salt it's usually smaller, and in an alloy it also counts how the atoms share the space.", "Our own script averages the atoms' charges, and gives any maximum of the density on a bond between two like atoms of a non-metal or metalloid to those atoms.", "Electrons between the atoms, as in an electride, count as an atom's unless the density has a maximum there.", "The remaining notes are on the crystal's structure and ground state.", "r²SCAN puts the magnetic metals Cr, Fe and Co too low in energy beside many of their compounds, so one that has been made can seem unstable, most of all where that element is among its competing phases.", "In square sheets of Fe in tetrahedra, r²SCAN gives moments that are too large, and often a gap. Real crystals with such sheets are mostly metals, with smaller moments or, as in FeSe and LiFeAs, no magnetic order.", "r²SCAN can give a metal moments that are too large, or that the real one lacks, and can choose the wrong order."], "caution": "The crystal's structure or ground state is in some doubt; see the notes after the results.", "values": {"mean_charges_e": {"Zr": 1.45, "Fe": 0.09, "As": -1.54}, "mean_basin_volumes_Å3": {"Zr": 14.6, "Fe": 12.7, "As": 21.4}}, "structure": {"cell": {"a": 3.782, "c": 13.623}, "sites": [["Zr", "4e", 0, 0, 0.1678], ["Fe", "4c", 0, 0.5, 0], ["As", "4e", 0, 0, 0.3715]], "relaxed_in": "r²SCAN", "starting_structure": "a calculated one from the Alexandria database"}, "ground_state": {"method": "r²SCAN", "program": "our DFT code", "energy_above_hull_meV_per_atom": 75, "magnetic_order": "ferromagnetic", "kind_of_order_is_decided_in_this_method": false}, "notes_on_the_results": {"notes": ["The remaining notes are on the crystal's structure and ground state.", "The magnetic order is undecided, since the lowest states are too close to rank with confidence."]}, "run_times": {"this_property": ["Our DFT code, r²SCAN single point with Bader charges (6 atoms, 972 k-points, spin-polarised): 85 s on 4 vCPUs (Intel Xeon)."]}}